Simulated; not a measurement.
{"formula": "AgGa4", "space_group": "Cmcm", "property": "Bader charges", "method": {"name": "r²SCAN, with Bader's analysis of the density", "program": "our DFT code", "known_error": "In our tests on over 100 crystals, our DFT code's and VASP's mean charges of an element differed by 0.01 e in the median, and by about 0.3 e at most, in perchlorates, where our DFT code's match a calculation with all the electrons."}, "notes": ["Sites are numbered by element in the order of the structure's list, and are given only where an element's atoms differ by 0.05 e or more.", "A Bader charge is not an oxidation state: in a salt it's usually smaller, and in an alloy it also counts how the atoms share the space.", "Our own script averages the atoms' charges, and gives any maximum of the density on a bond between two like atoms of a non-metal or metalloid to those atoms.", "Electrons between the atoms, as in an electride, count as an atom's unless the density has a maximum there."], "values": {"mean_charges_e": {"Ag": -0.3, "Ga": 0.08}, "charges_of_unlike_sites_e": {"Ga1": -0.01, "Ga2": 0.16}, "mean_basin_volumes_Å3": {"Ag": 19.1, "Ga": 18.6}}, "structure": {"cell": {"a": 6.225, "b": 13.952, "c": 4.306}, "sites": [["Ag", "4c", 0, 0.0652, 0.25], ["Ga", "8g", 0.2029, 0.7036, 0.25], ["Ga", "8g", 0.2064, 0.4133, 0.25]], "relaxed_in": "r²SCAN", "starting_structure": "a calculated one from the Alexandria database"}, "ground_state": {"method": "r²SCAN", "program": "our DFT code", "energy_above_hull_meV_per_atom": 65, "magnetic_order": "none"}, "run_times": {"this_property": ["Our DFT code, r²SCAN single point with Bader charges (10 atoms, 448 k-points): 21 s on 4 vCPUs (AMD EPYC)."]}}